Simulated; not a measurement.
{"formula": "Pd6CuAl", "space_group": "P4/mmm", "property": "relaxed structure and formation energy", "method": {"name": "r²SCAN", "program": "dft", "known_error": "On alloys and other crystals with few anions or none in our tests, it missed measured formation enthalpies by 0.05 eV per atom and volumes by 1.5% on average. Its competing phases and elements may have used any of our builds. Put on one zero, their energies agreed within 0.13 meV per atom in nine of ten, but about one magnetic run in fifty ended in another state."}, "notes": ["A learned potential took the relaxation's first steps, and DFT finished it. No distortion of lower symmetry was looked for, except any that an order of spins or orbitals brings, so the crystal may be unstable against one.", "The hull is built from a list of measured and predicted phases of these elements, in the same method. Most of those were relaxed by a learned potential and then loosely by DFT, which in a few left the potential's cell as it was.", "In our tests the cohesive energies of 22 transition metals missed by 0.4 eV per atom on average, and a compound carries its elements' errors in proportion.", "The states at the Fermi level are averaged over about 0.1 eV.", "A label such as Pd1 counts that element's sites, in the structure's order.", "The formation energy is relative to fcc Pd (ferromagnetic in r²SCAN, unlike the real metal; the moments lower that metal by about 10 meV per Pd atom), fcc Cu and fcc Al.", "Our list of phases has no other structure of this formula, so none was compared."], "values": {"formation_energy_eV_per_atom": -0.33, "energy_above_hull_meV_per_atom": 52, "cohesive_energy_eV_per_atom": 4.34, "band_gap_eV": 0.0, "states_at_fermi_level_per_eV_per_atom": 0.92, "unenhanced_sommerfeld_coefficient_mJ_per_K2_per_mol_of_atoms": 2.17, "density_g_per_cm3": 10.56, "volume_Å3_per_atom": 14.33, "magnetic_order": "none", "dimensions_of_bonding": 3, "is_polar": false, "nearest_neighbours_Å": {"Pd–Al": 2.72, "Pd–Pd": 2.72, "Pd–Cu": 2.73}, "neighbours": {"Pd1": "8 Pd at 2.73 Å, 2 Cu at 2.73 Å and 2 Al at 2.73 Å [cuboctahedron]", "Pd2": "8 Pd (2 at 2.72, 4 at 2.73 and 2 at 2.74 Å), 2 Al at 2.72 Å and 2 Cu at 2.73 Å [cuboctahedron]", "Cu": "12 Pd at 2.73 Å [cuboctahedron]", "Al": "12 Pd (8 at 2.72 and 4 at 2.73 Å) [cuboctahedron]"}, "shortest_distances_of_other_pairs_Å": {"Cu–Cu": 3.85, "Al–Al": 3.85, "Cu–Al": 3.86}, "lowest_mixture_of_other_formulas": [{"formula": "Pd6Cu2Al", "space_group": "Fmmm", "share_of_atoms": 0.562, "formation_energy_eV_per_atom": -0.371, "structure_is_from": "Alexandria"}, {"formula": "Pd5Al", "space_group": "Pnma", "share_of_atoms": 0.375, "formation_energy_eV_per_atom": -0.463, "structure_is_from": "the Materials Project"}, {"formula": "Pd", "share_of_atoms": 0.062}], "energy_above_that_mixture_meV_per_atom": 52}, "structure": {"cell": {"a": 5.458, "c": 3.848}, "sites": [["Pd", "2e", 0, 0.5, 0.5], ["Pd", "4j", 0.251, 0.251, 0], ["Cu", "1b", 0, 0, 0.5], ["Al", "1d", 0.5, 0.5, 0.5]], "relaxed_in": "r²SCAN", "before_relaxation": {"source": "a calculated one from the Alexandria database", "space_group": "P4/mmm", "cell": {"a": 5.543, "c": 3.859}, "sites": [["Pd", "2e", 0, 0.5, 0.5], ["Pd", "4j", 0.2516, 0.2516, 0], ["Cu", "1b", 0, 0, 0.5], ["Al", "1d", 0.5, 0.5, 0.5]]}}, "notes_on_the_results": {"notes": ["No lower state came from starting with parallel or opposed spins. The first, coarse run had moments, which died in the relaxation."]}, "run_times": {"relaxation_and_ground_state": ["The learned potential PET-MAD, first guess at the structure, which DFT may not use (8 atoms): 14 s on 4 vCPUs (AMD EPYC).", "r²SCAN single point, 11 runs: from 5 s (8 atoms, 300 k-points, light settings) to 27 s (16 atoms, 150 k-points, spin-polarised, light settings) on 4 vCPUs, summing to 2.9 min.", "r²SCAN relaxation, 3 runs (8 atoms): from 9 s to 11 s (both of those: 320 k-points, spin-polarised, 5 steps) on 16 vCPUs (AMD EPYC), summing to 30 s.", "r²SCAN single point with band energies (8 atoms, 350 k-points, bands at 194 k-points): 10 s on 4 vCPUs (AMD EPYC).", "Together these used 21 vCPU-minutes."]}}